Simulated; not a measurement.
{"material": "LaSn₃ on CdSe(0001)", "family": "metallic compounds on III–V and II–VI semiconductors", "design": {"semiconductor": "CdSe", "face": "(0001)", "contact": "LaSn3"}, "name": "LaSn₃ on CdSe(0001)", "semiconductor": "CdSe", "semiconductor_face": "(0001)", "contact": "LaSn3", "contact_structure": "relaxed from COD 5910073", "contact_space_group": "Pm-3m", "spin": "none, so any magnetic order is left out", "terminating_element": null, "segregated_element": null, "method": "Periodic cells of alternating semiconductor and contact, each with two interfaces and its own orientation of the contact, which takes the strain. The learned potential PET-MAD chose each cell's endings and arrangement. Our DFT code then relaxed all but the semiconductor's middle in r²SCAN (PAW, 480 eV). A barrier joins r²SCAN's Fermi level to the bulk's HSE06 band edges through the electrostatic potential in that middle, with spin–orbit coupling in the valence edge. It is the named face's, and the interface energy is the mean of that face's and the opposite one's. The interface energy is against the bulk semiconductor and the strained contact, whose strain energy is the learned potential's, at the chemical potentials given, which are in the middle of any range that is left free, and against the pure element for any added atoms. That with no reservoir has each cell at the potentials that favour it least, of those that the two crystals allow. A relaxation has settled once its forces are under 0.12 eV/Å and the next step promises under 0.03 eV, or once they are under 0.35 eV/Å and two steps have gained under 0.03 eV.", "check_against_measurements": {"summary": "This method failed its comparison with measurements on such contacts. Against 47 published barriers of cleanly laid contacts on III–V crystals, nearly all pure metals and two on an antimony-covered face, it was 0.30 eV off (root mean square), and 0.19 eV too low on average. The difference between two contacts on one crystal was 0.22 eV off, which is worse than the 0.17 eV of predicting none, though the difference between two semiconductors under one metal did beat that. These compounds, the ordered alloys and interface energies are unchecked. So these values are this method's, and aren't known to be a real contact's.", "properties": {}}, "notes": ["on this polar face the barrier is rough, as the potential's slope in the semiconductor's middle is followed in a straight line to the face", "every interface is clean and at 0 K; the search lets the outer 3 to 4 Å of each crystal mix, which for a reactive metal can take up most or all of the contact, as that may be only 11 Å thick", "the search is short and can miss the lowest arrangement, and the barriers have no image lowering or band bending", "the k-mesh is shifted to leave out the zone's centre, so states at a band's very edge aren't sampled; a negative barrier means that the Fermi level lies in the band, and its size is rough", "VASP supplied the band edges' small steps from the k-mesh to the true extrema, and the spin–orbit shift", "the search could add or remove outer atoms, so the element that meets the contact needn't be the one that usually ends this face", "the comparison with measurements above has no II–VI crystal; in a separate one, electron barriers on ZnS, ZnTe and CdTe were nearly 0.4 eV too low"], "caution": "Some of these results are doubtful; see the notes after them.", "electron_barrier_eV": 0.04, "hole_barrier_eV": 1.38, "hse06_band_gap_eV": 1.41, "interface_energy_J_per_m2": -0.37, "interface_energy_with_no_reservoir_J_per_m2": 0.54, "values_are": "means over the cells", "cells_without_a_result": 0, "barrier_standard_error_eV": 0.14, "barrier_standard_error_is": "from the 0.14 eV by which such a contact's cells usually scatter", "chemical_potentials_against_the_elements_eV": {"Cd": -0.76, "Se": -0.76, "La": -1.31, "Sn": -0.44}, "cells": [{"contact_face": "(111)", "contact_strains_percent": [-2.2, -2.2], "area_angstrom2": 114.5, "formula": "Cd49La15Se58Sn31", "electron_barrier_eV": 0.04, "hole_barrier_eV": 1.38, "interface_energy_J_per_m2": -0.37, "rough_electron_barrier_at_the_opposite_face_eV": -0.3, "k_mesh": [4, 4, 1], "largest_force_eV_per_angstrom": 0.053, "relaxation_settled": true, "thickest_mixed_layer_angstrom": 2.6, "contact_atoms": 46, "contact_atoms_over_3.6_angstrom_from_the_semiconductors": 29, "structure_from_the_learned_potential": {"lattice_angstrom": [[-2.173, 11.292, 0.0], [-8.692, -7.528, 0.0], [1.741, -1.177, 39.428]], "species": ["Sn", "Sn", "La", "Sn", "Sn", "Sn", "Sn", "Sn", "Sn", "La", "Sn", "La", "Sn", "Sn", "Se", "La", "La", "La", "Se", "Se", "Se", "Se", "Se", "Se", "Se", "Cd", "Cd", "Cd", "Cd", "Cd", "Cd", "Cd", "Se", "Se", "Se", "Se", "Se", "Se", "Se", "Cd", "Cd", "Cd", "Cd", "Cd", "Cd", "Cd", "Se", "Se", "Se", "Se", "Se", "Se", "Se", "Cd", "Cd", "Cd", "Cd", "Cd", "Cd", "Cd", "Se", "Se", "Se", "Se", "Se", "Se", "Se", "Cd", "Cd", "Cd", "Cd", "Cd", "Cd", "Cd", "Se", "Se", "Se", "Se", "Se", "Se", "Se", "Cd", "Cd", "Cd", "Cd", "Cd", "Cd", "Cd", "Se", "Se", "Se", "Se", "Se", "Se", "Se", "Cd", "Cd", "Cd", "Cd", "Cd", "Cd", "Cd", "Se", "Se", "Se", "Se", "Se", "Se", "Se", "Cd", "Cd", "Cd", "Cd", "Cd", "Cd", "Cd", "Se", "Se", "Se", "Se", "Se", "Se", "Sn", "Se", "La", "La", "La", "La", "La", "Sn", "Se", "La", "Sn", "Sn", "Sn", "Sn", "Sn", "Sn", "Sn", "Sn", "Sn", "La", "La", "La", "Sn", "Sn", "Sn", "Sn", "Sn", "Sn", "Sn", "Sn", "Sn"], "cartesian_positions_angstrom": [[-2.498, -1.838, -18.194], [-3.741, 3.969, -18.133], [-4.592, 0.726, -18.403], [-1.291, 1.304, -18.004], [-5.975, -2.266, -17.706], [-10.183, 2.701, -17.706], [-5.713, 6.472, -18.061], [-6.872, 3.142, -17.962], [-9.084, -3.072, -17.773], [-2.406, 7.093, -18.263], [-7.897, 0.185, -17.581], [-6.775, -5.456, -17.879], [-3.991, 5.822, -15.645], [-6.808, 5.024, -15.436], [-3.832, 0.477, -15.566], [-3.88, -2.578, -15.13], [-2.273, 2.976, -15.181], [-6.46, 1.556, -14.742], [-6.399, -1.149, -13.137], [-8.805, -5.008, -13.053], [-8.606, 2.488, -12.897], [-2.125, -1.4, -12.915], [-6.554, 6.533, -12.836], [-2.064, 6.119, -12.94], [-4.328, 2.622, -12.758], [-2.172, 11.3, -12.067], [-6.68, -3.663, -12.022], [-4.22, -0.022, -11.922], [-8.692, -0.065, -11.944], [-6.546, 3.959, -11.88], [-4.108, 7.44, -11.861], [-2.039, 3.833, -11.655], [-10.859, 3.762, -9.401], [-6.561, -3.733, -9.378], [-4.34, -0.009, -9.3], [-8.67, 0.005, -9.312], [-6.542, 3.818, -9.268], [-4.329, 7.524, -9.252], [-2.172, 3.74, -9.106], [-8.641, -5.069, -8.391], [-2.143, 6.305, -8.382], [-6.514, -1.256, -8.395], [-8.714, 2.52, -8.413], [-2.145, -1.235, -8.408], [-4.41, 2.486, -8.398], [-6.551, 6.335, -8.403], [-8.692, -5.018, -5.757], [-2.173, 6.273, -5.757], [-6.519, -1.255, -5.757], [-8.692, 2.509, -5.757], [-2.173, -1.255, -5.757], [-4.346, 2.509, -5.757], [-6.519, 6.273, -5.757], [-6.519, -3.764, -4.877], [-8.692, 0.0, -4.877], [-4.346, 0.0, -4.877], [-6.519, 3.764, -4.877], [0.0, 0.0, -4.877], [-2.173, 3.764, -4.877], [-4.346, 7.528, -4.877], [-6.519, -3.764, -2.212], [-8.692, 0.0, -2.212], [-4.346, 0.0, -2.212], [-6.519, 3.764, -2.212], [0.0, 0.0, -2.212], [-2.173, 3.764, -2.212], [-4.346, 7.528, -2.212], [-8.692, -5.018, -1.332], [-2.173, 6.273, -1.332], [-6.519, -1.255, -1.332], [-8.692, 2.509, -1.332], [-2.173, -1.255, -1.332], [-4.346, 2.509, -1.332], [-6.519, 6.273, -1.332], [-8.692, -5.018, 1.332], [-2.173, 6.273, 1.332], [-6.519, -1.255, 1.332], [-8.692, 2.509, 1.332], [-2.173, -1.255, 1.332], [-4.346, 2.509, 1.332], [-6.519, 6.273, 1.332], [-6.519, -3.764, 2.212], [-8.692, 0.0, 2.212], [-4.346, 0.0, 2.212], [-6.519, 3.764, 2.212], [0.0, 0.0, 2.212], [-2.173, 3.764, 2.212], [-4.346, 7.528, 2.212], [-6.519, -3.764, 4.877], [-8.692, 0.0, 4.877], [-4.346, 0.0, 4.877], [-6.519, 3.764, 4.877], [0.0, 0.0, 4.877], [-2.173, 3.764, 4.877], [-4.346, 7.528, 4.877], [-8.692, -5.018, 5.757], [-2.173, 6.273, 5.757], [-6.519, -1.255, 5.757], [-8.692, 2.509, 5.757], [-2.173, -1.255, 5.757], [-4.346, 2.509, 5.757], [-6.519, 6.273, 5.757], [-8.575, -4.814, 8.342], [-2.364, 6.332, 8.461], [-6.471, -1.229, 8.488], [-8.722, 2.331, 8.402], [-2.097, -1.234, 8.445], [-4.384, 2.502, 8.395], [-6.48, 6.094, 8.529], [0.095, 0.144, 8.947], [-2.192, 3.798, 9.052], [-6.608, 3.534, 9.418], [-4.258, 0.04, 9.289], [-6.33, -3.744, 9.359], [-8.779, -0.175, 9.326], [-4.504, 7.596, 9.575], [-7.656, -6.66, 11.354], [-2.002, 2.72, 11.508], [-6.72, 2.43, 11.953], [-9.154, -1.017, 11.914], [-3.928, -0.029, 11.957], [-5.786, -3.371, 12.063], [-5.234, 8.305, 12.348], [-4.794, 5.688, 12.839], [-8.57, -3.793, 13.001], [-1.143, -0.156, 12.885], [-7.67, 4.915, 13.188], [-6.56, -0.363, 13.087], [-4.134, 2.918, 13.345], [-1.658, 7.847, 14.074], [-7.949, -6.015, 14.916], [-4.506, 6.744, 15.63], [-2.13, 1.608, 15.586], [-1.854, 4.77, 15.681], [-4.186, -1.882, 15.394], [-5.137, 0.968, 15.841], [-7.612, -2.143, 15.919], [-8.173, 1.188, 15.827], [-7.885, 6.585, 16.184], [-6.315, 3.813, 16.164], [-3.402, 9.992, 15.987], [-5.896, -2.935, 18.903], [-10.133, 2.037, 18.575], [-3.672, 3.23, 18.302], [-4.79, 8.846, 18.43], [-6.936, 2.678, 18.93], [-9.117, -3.622, 18.517], [-2.569, 6.441, 18.414], [-5.018, 0.211, 18.654], [-9.264, 5.258, 18.797], [-5.819, 5.838, 18.697], [-7.933, -0.384, 18.394], [-1.361, 0.841, 18.341]]}, "structure_relaxed_in_r2scan": {"lattice_angstrom": [[-2.173, 11.292, 0.0], [-8.692, -7.528, 0.0], [1.71, -1.191, 39.496]], "species": ["Sn", "Sn", "La", "Sn", "Sn", "Sn", "Sn", "Sn", "Sn", "La", "Sn", "La", "Sn", "Sn", "Se", "La", "La", "La", "Se", "Se", "Se", "Se", "Se", "Se", "Se", "Cd", "Cd", "Cd", "Cd", "Cd", "Cd", "Cd", "Se", "Se", "Se", "Se", "Se", "Se", "Se", "Cd", "Cd", "Cd", "Cd", "Cd", "Cd", "Cd", "Se", "Se", "Se", "Se", "Se", "Se", "Se", "Cd", "Cd", "Cd", "Cd", "Cd", "Cd", "Cd", "Se", "Se", "Se", "Se", "Se", "Se", "Se", "Cd", "Cd", "Cd", "Cd", "Cd", "Cd", "Cd", "Se", "Se", "Se", "Se", "Se", "Se", "Se", "Cd", "Cd", "Cd", "Cd", "Cd", "Cd", "Cd", "Se", "Se", "Se", "Se", "Se", "Se", "Se", "Cd", "Cd", "Cd", "Cd", "Cd", "Cd", "Cd", "Se", "Se", "Se", "Se", "Se", "Se", "Se", "Cd", "Cd", "Cd", "Cd", "Cd", "Cd", "Cd", "Se", "Se", "Se", "Se", "Se", "Se", "Sn", "Se", "La", "La", "La", "La", "La", "Sn", "Se", "La", "Sn", "Sn", "Sn", "Sn", "Sn", "Sn", "Sn", "Sn", "Sn", "La", "La", "La", "Sn", "Sn", "Sn", "Sn", "Sn", "Sn", "Sn", "Sn", "Sn"], "cartesian_positions_angstrom": [[-2.528, -1.867, -18.158], [-3.758, 3.973, -18.167], [-4.584, 0.737, -18.392], [-1.284, 1.245, -17.94], [-5.917, -2.249, -17.697], [-10.107, 2.692, -17.815], [-5.737, 6.441, -18.032], [-6.914, 3.151, -17.969], [-9.147, -3.104, -17.896], [-2.401, 7.096, -18.23], [-7.888, 0.171, -17.639], [-6.79, -5.416, -17.893], [-4.005, 5.706, -15.618], [-6.82, 4.928, -15.488], [-3.889, 0.424, -15.531], [-3.841, -2.644, -15.166], [-2.287, 2.909, -15.273], [-6.504, 1.491, -14.73], [-6.436, -1.155, -13.094], [-8.789, -4.985, -13.062], [-8.606, 2.502, -12.854], [-2.118, -1.38, -12.917], [-6.519, 6.55, -12.784], [-2.075, 6.188, -12.898], [-4.332, 2.608, -12.764], [-2.169, 11.329, -12.117], [-6.666, -3.664, -12.034], [-4.231, -0.021, -11.972], [-8.693, -0.042, -11.924], [-6.53, 3.978, -11.931], [-4.126, 7.479, -11.836], [-2.056, 3.851, -11.717], [-10.855, 3.772, -9.414], [-6.556, -3.737, -9.363], [-4.334, -0.004, -9.312], [-8.658, 0.015, -9.277], [-6.535, 3.819, -9.286], [-4.318, 7.539, -9.21], [-2.168, 3.741, -9.138], [-8.647, -5.066, -8.404], [-2.131, 6.293, -8.397], [-6.499, -1.258, -8.408], [-8.711, 2.539, -8.43], [-2.137, -1.213, -8.42], [-4.404, 2.493, -8.416], [-6.546, 6.329, -8.42], [-8.692, -5.018, -5.757], [-2.173, 6.273, -5.757], [-6.519, -1.255, -5.757], [-8.692, 2.509, -5.757], [-2.173, -1.255, -5.757], [-4.346, 2.509, -5.757], [-6.519, 6.273, -5.757], [-6.519, -3.764, -4.877], [-8.692, 0.0, -4.877], [-4.346, 0.0, -4.877], [-6.519, 3.764, -4.877], [0.0, 0.0, -4.877], [-2.173, 3.764, -4.877], [-4.346, 7.528, -4.877], [-6.519, -3.764, -2.212], [-8.692, 0.0, -2.212], [-4.346, 0.0, -2.212], [-6.519, 3.764, -2.212], [0.0, 0.0, -2.212], [-2.173, 3.764, -2.212], [-4.346, 7.528, -2.212], [-8.692, -5.018, -1.332], [-2.173, 6.273, -1.332], [-6.519, -1.255, -1.332], [-8.692, 2.509, -1.332], [-2.173, -1.255, -1.332], [-4.346, 2.509, -1.332], [-6.519, 6.273, -1.332], [-8.692, -5.018, 1.332], [-2.173, 6.273, 1.332], [-6.519, -1.255, 1.332], [-8.692, 2.509, 1.332], [-2.173, -1.255, 1.332], [-4.346, 2.509, 1.332], [-6.519, 6.273, 1.332], [-6.519, -3.764, 2.212], [-8.692, 0.0, 2.212], [-4.346, 0.0, 2.212], [-6.519, 3.764, 2.212], [0.0, 0.0, 2.212], [-2.173, 3.764, 2.212], [-4.346, 7.528, 2.212], [-6.519, -3.764, 4.877], [-8.692, 0.0, 4.877], [-4.346, 0.0, 4.877], [-6.519, 3.764, 4.877], [0.0, 0.0, 4.877], [-2.173, 3.764, 4.877], [-4.346, 7.528, 4.877], [-8.692, -5.018, 5.757], [-2.173, 6.273, 5.757], [-6.519, -1.255, 5.757], [-8.692, 2.509, 5.757], [-2.173, -1.255, 5.757], [-4.346, 2.509, 5.757], [-6.519, 6.273, 5.757], [-8.565, -4.781, 8.322], [-2.348, 6.36, 8.434], [-6.462, -1.223, 8.474], [-8.732, 2.322, 8.392], [-2.079, -1.205, 8.408], [-4.381, 2.532, 8.376], [-6.468, 6.102, 8.489], [0.102, 0.176, 8.96], [-2.184, 3.836, 9.06], [-6.624, 3.561, 9.388], [-4.244, 0.063, 9.256], [-6.306, -3.742, 9.378], [-8.765, -0.182, 9.389], [-4.479, 7.609, 9.613], [-7.638, -6.608, 11.348], [-1.992, 2.766, 11.491], [-6.695, 2.437, 11.905], [-9.159, -1.001, 11.945], [-3.919, -0.043, 11.919], [-5.734, -3.372, 12.072], [-5.147, 8.323, 12.322], [-4.82, 5.693, 12.919], [-8.556, -3.783, 13.034], [-1.138, -0.098, 12.891], [-7.674, 4.882, 13.21], [-6.541, -0.385, 13.048], [-4.125, 2.901, 13.345], [-1.773, 8.187, 14.039], [-7.946, -6.038, 14.942], [-4.522, 6.758, 15.683], [-2.145, 1.636, 15.613], [-1.853, 4.777, 15.701], [-4.288, -1.861, 15.779], [-5.138, 1.008, 15.787], [-7.616, -2.128, 15.965], [-8.184, 1.068, 15.842], [-7.966, 6.577, 16.19], [-6.386, 3.772, 16.193], [-3.398, 10.052, 16.003], [-5.882, -2.975, 18.946], [-10.176, 2.009, 18.672], [-3.694, 3.212, 18.322], [-4.773, 8.818, 18.521], [-6.96, 2.688, 18.931], [-9.145, -3.625, 18.536], [-2.653, 6.386, 18.56], [-4.997, 0.173, 18.597], [-9.289, 5.232, 18.856], [-5.844, 5.799, 18.746], [-7.931, -0.399, 18.47], [-1.37, 0.809, 18.373]]}}], "notes_on_the_results": {"notes": ["in cell 1 the two interfaces together are rich in the semiconductor's anions, as the search could choose among a face's endings and add atoms; a real contact with fewer to draw on could have another barrier", "at electron barriers under 0.16 eV the Fermi level is inside r²SCAN's own conduction band, whose electrons may hold the barrier up", "in its cell the two crystals have mixed, so the interface isn't abrupt: the barrier there is that of the mixed layer found, and not of the contact's own crystal and face, and the interface energy includes the heat of that reaction, as far as this thin cell and short search let it go", "the search could add or remove atoms at the chemical potentials given, as if from a reservoir, and the interface energy includes what that gained; had the two crystals been their only source, with pure elements left over, the same cells would give 0.54 J/m², or less if those elements reacted in turn", "the calculated gap is 0.2 to 0.4 eV narrower than the measured one"]}, "run_times": ["structure search with the learned potential PET-MAD (153 atoms): 938 s on 16 vCPUs (AMD EPYC).", "r²SCAN relaxation in our DFT code (153 atoms): 163 s on 60 vCPUs (Intel Xeon).", "r²SCAN single point in our DFT code (153 atoms): 1,996 s on 60 vCPUs (Intel Xeon)."]}